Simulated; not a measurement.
{"series": "Capture at the levels of Zr_Al–H_i in α-Al₂O₃", "what_changes": "the charge", "about": "These values are gathered from the members' own records, and the series may have further members that aren't given here. A pair of members is compared in the methods that have both. The methods disagree on it if two put it in opposite orders, each by more than any stated margin, and it's otherwise too close to tell if one is within that margin. Signs are counted likewise. A percentage is null where the mean size is within the margin. Agreement between methods doesn't show that they're right.", "quantities": [{"quantity": "the level above the valence band, in eV", "methods_and_checks": ["DFT, in supercells of 120 to 224 sites, with the screened hybrid HSE06, r²SCAN with 1/ε∞ of exact exchange (DD-r²SCAN), the middle-range hybrid HISS and plain r²SCAN. Each has its own band edges and its own curves, along the line between the two charges' minima. A small v is a vacancy. HSE06's levels passed their lab check, missing 55 measured ones, mostly in Si, Ge and GaN, by 0.13 eV on average (10% of the gap), while HISS's and r²SCAN's failed it. HSE06's differences within a host missed by 0.14 eV, nearly their own mean size, its only three in oxides were about 0.4 eV too shallow, and no gate oxide or silicon nitride was checked."], "members": [{"member": "(+1/0)", "note": "+1 is never the stable charge.", "HSE06": 3.11, "DD-r²SCAN": 4.17, "HISS": 3.69, "r²SCAN": 2.37}, {"member": "(0/-1)", "HSE06": 6.97, "DD-r²SCAN": 8.0, "HISS": 7.59, "r²SCAN": 6.24}, {"member": "(-1/-2)", "note": "It's outside the gap in r²SCAN.", "HSE06": 7.98, "DD-r²SCAN": 9.06, "HISS": 8.71, "r²SCAN": 7.17}], "agreement": {"margin": 0.03, "all methods": {"on_each_member's_sign": {"agree": 3, "disagree": 0}, "on_each_pair's_order": {"agree": 3, "disagree": 0}}, "DD-r²SCAN against HSE06": {"on_each_member's_sign": {"agree": 3, "disagree": 0}, "on_each_pair's_order": {"agree": 3, "disagree": 0}, "mean_difference": 1.06, "mean_absolute_difference_as_percent_of_the_mean_size": 17.6}, "HISS against HSE06": {"on_each_member's_sign": {"agree": 3, "disagree": 0}, "on_each_pair's_order": {"agree": 3, "disagree": 0}, "mean_difference": 0.643, "mean_absolute_difference_as_percent_of_the_mean_size": 10.7, "mean_absolute_difference_in_changes_between_members_as_percent_of_their_mean_size": 3.1}, "r²SCAN against HSE06": {"on_each_member's_sign": {"agree": 3, "disagree": 0}, "on_each_pair's_order": {"agree": 3, "disagree": 0}, "mean_difference": -0.76, "mean_absolute_difference_as_percent_of_the_mean_size": 12.6, "mean_absolute_difference_in_changes_between_members_as_percent_of_their_mean_size": 1.6}}}, {"quantity": "the mean of the two charges' relaxation energies, in eV", "methods_and_checks": ["DFT, in supercells of 120 to 224 sites, with the screened hybrid HSE06, r²SCAN with 1/ε∞ of exact exchange (DD-r²SCAN), the middle-range hybrid HISS and plain r²SCAN. Each has its own band edges and its own curves, along the line between the two charges' minima. A small v is a vacancy. These missed their lab check: 20 in HSE06, mostly in GaN, were too large by 0.17 eV on average (53% of their mean), as an offset and not a factor, though changes within a host were good to 28%."], "members": [{"member": "(+1/0)", "note": "+1 is never the stable charge.", "HSE06": 1.89, "DD-r²SCAN": 2.04, "HISS": 1.98, "r²SCAN": 1.79}, {"member": "(0/-1)", "HSE06": 1.1, "DD-r²SCAN": 1.16, "HISS": 1.16, "r²SCAN": 1.09}, {"member": "(-1/-2)", "note": "r²SCAN's rests on an extended curve.", "HSE06": 1.07, "DD-r²SCAN": 1.11, "HISS": 1.11, "r²SCAN": 1.04}], "agreement": {"margin": 0.03, "all methods": {"on_each_member's_sign": {"agree": 3, "disagree": 0}, "on_each_pair's_order": {"disagree": 0}}, "DD-r²SCAN against HSE06": {"on_each_member's_sign": {"agree": 3, "disagree": 0}, "on_each_pair's_order": {"disagree": 0}, "mean_difference": 0.0833, "mean_absolute_difference_as_percent_of_the_mean_size": 6.2, "mean_absolute_difference_in_changes_between_members_as_percent_of_their_mean_size": 13.4}, "HISS against HSE06": {"on_each_member's_sign": {"agree": 3, "disagree": 0}, "on_each_pair's_order": {"disagree": 0}, "mean_difference": 0.0633, "mean_absolute_difference_as_percent_of_the_mean_size": 4.7, "mean_absolute_difference_in_changes_between_members_as_percent_of_their_mean_size": 6.1}, "r²SCAN against HSE06": {"on_each_member's_sign": {"agree": 3, "disagree": 0}, "on_each_pair's_order": {"disagree": 0}, "mean_difference": -0.0467, "mean_absolute_difference_as_percent_of_the_mean_size": 3.4, "mean_absolute_difference_in_changes_between_members_as_percent_of_their_mean_size": 11.0}}}, {"quantity": "the classical barrier to capturing an electron, in eV, where the level is in the gap and the curves give one under 2.5", "methods_and_checks": ["DFT, in supercells of 120 to 224 sites, with the screened hybrid HSE06, r²SCAN with 1/ε∞ of exact exchange (DD-r²SCAN), the middle-range hybrid HISS and plain r²SCAN. Each has its own band edges and its own curves, along the line between the two charges' minima. A small v is a vacancy. These missed their lab check: half of 16 in HSE06 were 0.12 to 2.3 eV where the measured activation energy is under 0.09, so a high one doesn't show that the real capture is slow."], "members": [{"member": "(+1/0)", "note": "+1 is never the stable charge. HSE06's and r²SCAN's rest on an extended curve."}, {"member": "(0/-1)", "HSE06": 0.0, "r²SCAN": 0.01}, {"member": "(-1/-2)", "DD-r²SCAN": 0.0, "HISS": 0.03}]}]}